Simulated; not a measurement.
{"formula": "Sr2TeS", "space_group": "P4/mmm", "property": "electric field gradients and quadrupole couplings", "method": {"name": "r²SCAN+rVV10", "program": "dft", "known_error": "In our tests on 74 crystals, 83 quadrupole couplings of various elements lay typically 10% from the measured ones, and within 25% four times in five, though small ones can be far off."}, "notes": ["The gradients are for atoms at rest. Vzz is the tensor's principal value of largest size. A coupling is the size of eQVzz/h, for the isotope's tabulated quadrupole moment Q (Stone, IAEA, INDC(NDS)-0833, 2021). A site's number counts its element's sites in the structure's order.", "Spin–orbit coupling is left out, which can move the gradients at and beside Te. In our tests it moved some heavy elements' by next to nothing, and Bi's in Bi₂Se₃ by over half.", "The remaining notes are on the crystal's structure and ground state.", "The gap in r²SCAN+rVV10 is typically 20 to 30% too narrow, by our tests.", "With spin–orbit coupling a gap in r²SCAN+rVV10 is usually too narrow, so it needn't be nearer the real one than the gap without."], "values": {"sites": {"Sr1": {"Vzz_1e21_V_per_m2": -1.97, "asymmetry": 0.0, "isotope": "87Sr", "quadrupole_coupling_size_MHz": 14.5, "highest_NQR_line_MHz": 2.42}, "Sr2": {"Vzz_1e21_V_per_m2": 2.07, "asymmetry": 0.0, "isotope": "87Sr", "quadrupole_coupling_size_MHz": 15.2, "highest_NQR_line_MHz": 2.54}, "Te": {"Vzz_1e21_V_per_m2": 0.141, "asymmetry": 0.0}, "S": {"Vzz_1e21_V_per_m2": 0.0}}}, "structure": {"cell": {"a": 4.51, "c": 6.38}, "sites": [["Sr", "1a", 0, 0, 0], ["Sr", "1d", 0.5, 0.5, 0.5], ["Te", "1b", 0, 0, 0.5], ["S", "1c", 0.5, 0.5, 0]], "relaxed_in": "r²SCAN+rVV10", "starting_structure": "a calculated one from the Open Quantum Materials Database"}, "ground_state": {"method": "r²SCAN+rVV10", "program": "dft", "energy_above_hull_meV_per_atom": 106, "magnetic_order": "none"}, "notes_on_the_results": {"notes": ["At S, Vzz is under 0.005 in size, and is counted as zero."]}, "run_times": {"this_property": ["r²SCAN+rVV10 single point with electric field gradients (4 atoms, 256 k-points): 8 s on 4 vCPUs (Intel Xeon)."]}}